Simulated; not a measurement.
{"formula": "Sr6SnO8", "space_group": "Fm-3m", "property": "shifts of the vibrations at Γ with pressure", "method": {"name": "harmonic modes at Γ, from force constants by perturbation theory in r²SCAN, in cells with 2% less and more volume, with the shape and atoms relaxed", "program": "The DFT code, with our own scripts for the modes and their slopes", "known_error": "In our tests on 14 insulators without moments, half of 62 measured slopes, all under 10 cm⁻¹ per GPa, were met within 0.4, and nine in ten within 1.1."}, "notes": ["A Grüneisen parameter is −d ln ν/d ln V, and a slope is that times the frequency over the bulk modulus, both at zero pressure and 0 K.", "In our tests, two codes' Grüneisen parameters differed by up to 0.15 for lines above 170 cm⁻¹, and mostly by up to 0.4 for those from 90 to 150, and none under 90 was compared. For a line near 90 cm⁻¹ that pressure softens fast, they were −5.9 and −4.4.", "Polar modes are taken at their transverse frequencies.", "The values leave out spin–orbit coupling.", "The remaining notes are on the crystal's structure and ground state.", "The gap in r²SCAN is typically 20 to 30% too narrow, by our tests."], "values": {"highest_mode_slope_cm-1_per_GPa": 3.6, "highest_mode_gruneisen_parameter": 0.66, "least_gruneisen_parameter_of_modes_from_50_cm-1": 0.3, "modes": [{"frequency_cm-1": 74, "symmetry": "T2u", "allowed_in": "neither Raman nor infrared", "gruneisen_parameter": 1.5, "slope_cm-1_per_GPa": 1.2, "kinetic_energy_and_motion": "Sr 99%"}, {"frequency_cm-1": 119, "symmetry": "T2u", "allowed_in": "neither Raman nor infrared", "gruneisen_parameter": 1.5, "slope_cm-1_per_GPa": 1.9, "kinetic_energy_and_motion": "Sr 96%"}, {"frequency_cm-1": 125, "symmetry": "Eu", "allowed_in": "neither Raman nor infrared", "gruneisen_parameter": 1.9, "slope_cm-1_per_GPa": 2.6, "kinetic_energy_and_motion": "Sr 100%"}, {"frequency_cm-1": 130, "symmetry": "T1u", "allowed_in": "infrared", "gruneisen_parameter": 0.3, "slope_cm-1_per_GPa": 0.4, "kinetic_energy_and_motion": "Sr 46%, Sn 45%"}, {"frequency_cm-1": 178, "symmetry": "T1u", "allowed_in": "infrared", "gruneisen_parameter": 0.76, "slope_cm-1_per_GPa": 1.5, "kinetic_energy_and_motion": "Sr 96%"}, {"frequency_cm-1": 208, "symmetry": "T1u", "allowed_in": "infrared", "gruneisen_parameter": 2.36, "slope_cm-1_per_GPa": 5.3, "kinetic_energy_and_motion": "Sr 75%, O 17%"}, {"frequency_cm-1": 247, "symmetry": "A2u", "allowed_in": "neither Raman nor infrared", "gruneisen_parameter": 0.95, "slope_cm-1_per_GPa": 2.5, "kinetic_energy_and_motion": "Sr 100%"}, {"frequency_cm-1": 277, "symmetry": "T1u", "allowed_in": "infrared", "gruneisen_parameter": 1.88, "slope_cm-1_per_GPa": 5.6, "kinetic_energy_and_motion": "O 88%"}, {"frequency_cm-1": 282, "symmetry": "T1g", "allowed_in": "neither Raman nor infrared", "gruneisen_parameter": 2.29, "slope_cm-1_per_GPa": 7.0, "kinetic_energy_and_motion": "O 100%; turns SnO₆ groups"}, {"frequency_cm-1": 288, "symmetry": "T2u", "allowed_in": "neither Raman nor infrared", "gruneisen_parameter": 2.01, "slope_cm-1_per_GPa": 6.3, "kinetic_energy_and_motion": "O 96%; bends SnO₆ groups"}, {"frequency_cm-1": 327, "symmetry": "T2g", "allowed_in": "Raman", "gruneisen_parameter": 1.7, "slope_cm-1_per_GPa": 6.0, "kinetic_energy_and_motion": "O 100%"}, {"frequency_cm-1": 335, "symmetry": "Eg", "allowed_in": "Raman", "gruneisen_parameter": 0.91, "slope_cm-1_per_GPa": 3.3, "kinetic_energy_and_motion": "O 100%; stretches Sn–O antisymmetrically"}, {"frequency_cm-1": 335, "symmetry": "T1u", "allowed_in": "infrared", "gruneisen_parameter": 0.95, "slope_cm-1_per_GPa": 3.5, "kinetic_energy_and_motion": "O 68%, Sn 26%"}, {"frequency_cm-1": 409, "symmetry": "T1u", "allowed_in": "infrared", "gruneisen_parameter": 0.83, "slope_cm-1_per_GPa": 3.7, "kinetic_energy_and_motion": "O 97%; stretches Sn–O antisymmetrically"}, {"frequency_cm-1": 459, "symmetry": "T2g", "allowed_in": "Raman", "gruneisen_parameter": 1.12, "slope_cm-1_per_GPa": 5.6, "kinetic_energy_and_motion": "O 100%; bends SnO₆ groups"}, {"frequency_cm-1": 505, "symmetry": "A1g", "allowed_in": "Raman", "gruneisen_parameter": 0.66, "slope_cm-1_per_GPa": 3.6, "kinetic_energy_and_motion": "O 100%; stretches Sn–O symmetrically"}], "bulk_modulus_GPa": 92}, "structure": {"cell": {"a": 10.135}, "sites": [["Sr", "24d", 0, 0.25, 0.25], ["Sn", "4a", 0, 0, 0], ["O", "8c", 0.25, 0.25, 0.25], ["O", "24e", 0.2105, 0, 0]], "relaxed_in": "r²SCAN", "starting_structure": "a calculated one, made by putting other elements into a structure from the Materials Project or the Crystallography Open Database and relaxing it with the learned potential PET-OMat"}, "ground_state": {"method": "r²SCAN", "program": "dft", "energy_above_hull_meV_per_atom": 31, "magnetic_order": "none"}, "notes_on_the_results": {"notes": ["A separate calculation of its harmonic spectrum, by frozen waves, found no imaginary mode at its own wavevectors."]}, "run_times": {"this_property": ["r²SCAN relaxation in a fixed cell, 3 runs (15 atoms, 6×6×6 k-mesh): from 8 s (1 step) to 10 s (3 steps) on 16 vCPUs (AMD EPYC), summing to 26 s.", "r²SCAN DFPT Γ-point phonons with their ground state, 3 runs (15 atoms, 4×4×4 k-mesh): 25 to 28 s each on 16 vCPUs (AMD EPYC), summing to 80 s.", "Together these used 28 vCPU-minutes."]}}